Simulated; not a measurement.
{"formula": "C8H8N2OS", "space_group": "P-1", "property": "band gap", "method": {"name": "HSE06, without phonons or spin–orbit coupling, but for the values that name the coupling", "program": "dft", "known_error": ""}, "notes": ["HSE06's band edges were sought on its k-mesh, at points where the ground state's bands lie at or near their edges, and where its own levels pointed to a narrower gap. So a place that symmetry doesn't fix is usually taken from those bands, and is only rough.", "Coordinates of k are in the reciprocal axes of the conventional cell."], "values": {"band_gap_eV": 3.7, "gap_type": "indirect, but nearly direct", "valence_top_at": "near k = (−0.29, 0.33, 0.46)", "conduction_bottom_at": "near k = (−0.25, 0.4, 0.06)", "least_direct_gap_eV": 3.73, "least_direct_gap_at": "near k = (−0.28, 0.35, 0.4)", "band_gap_with_spin_orbit_eV": 3.69}, "structure": {"cell": {"a": 7.246, "b": 7.636, "c": 8.754, "alpha": 90.73, "beta": 113.96, "gamma": 118.96}, "sites": [["C", "2i", 0.0953, 0.0773, 0.2561], ["C", "2i", 0.1139, 0.7373, 0.1705], ["C", "2i", 0.1122, 0.2621, 0.2995], ["C", "2i", 0.1888, 0.9931, 0.3845], ["C", "2i", 0.2236, 0.3588, 0.4734], ["C", "2i", 0.2959, 0.0862, 0.5602], ["C", "2i", 0.3093, 0.2692, 0.6009], ["C", "2i", 0.3697, 0.5605, 0.7341], ["H", "2i", 0.0012, -0.0044, 0.1211], ["H", "2i", 0.0766, 0.3296, 0.9161], ["H", "2i", 0.0303, 0.3212, 0.1996], ["H", "2i", 0.1548, 0.6177, 0.1712], ["H", "2i", 0.2226, 0.8628, 0.1278], ["H", "2i", 0.2348, 0.6437, 0.5053], ["H", "2i", 0.3586, 0.0145, 0.658], ["H", "2i", 0.4568, 0.3657, 0.8766], ["O", "2i", 0.1741, 0.8109, 0.3451], ["N", "2i", 0.2661, 0.538, 0.5606], ["N", "2i", 0.3973, 0.3973, 0.7582], ["S", "2i", 0.4464, 0.7524, 0.8885]], "relaxed_in": "r²SCAN+rVV10", "starting_structure": "a measured one from the Crystallography Open Database"}, "ground_state": {"method": "r²SCAN+rVV10", "program": "dft", "energy_above_hull_meV_per_atom": 188, "band_gap_eV": 3.0, "magnetic_order": "none"}, "notes_on_the_results": {"notes": ["The gap with spin–orbit coupling is HSE06's, less the 0.01 eV that the coupling takes from the gap in r²SCAN on this structure."]}, "run_times": {"this_property": ["HSE06 single point with band energies (40 atoms, 3×3×3 k-mesh, bands at 10 k-points): 25 s on 16 vCPUs (AMD EPYC).", "r²SCAN single point, 2 runs (40 atoms): 4 s (36 k-points) and 10 s (5×5×5 k-mesh) on 16 vCPUs (AMD EPYC).", "r²SCAN single point with band energies, 4 runs (40 atoms, 36 k-points): from 7 s (bands at 30 k-points) to 13 s (bands at 54 k-points) on 16 vCPUs (AMD EPYC), summing to 36 s.", "r²SCAN+SOC single point with band energies (40 atoms, 36 k-points, with a search for the band edges over many further k-points): 12 s on 16 vCPUs (AMD EPYC).", "Together these used 23 vCPU-minutes.", "Of these, the runs added for a study of the band edges with spin–orbit coupling (methods run: r²SCAN, r²SCAN+SOC) used 17 vCPU-minutes.", "A calculation may also rest on runs that weren't added for it."]}}